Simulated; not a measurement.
{"formula": "PuGeOSe2", "space_group": "P2_1/m", "property": "magnetic ground state among collinear orders", "method": {"name": "r²SCAN", "program": "dft", "known_error": "On compounds of Ce, Yb and the actinides in our tests, it told rightly whether a magnet has a net moment or is an antiferromagnet in 29 of 41, and gave moments to 30 of 43 that have no magnetic order."}, "notes": ["The moments are spins alone, and a site's is that within a sphere whose radius is about 0.4 of its atom's shortest bond.", "A label such as Se1 counts that element's sites, in the structure's order.", "The values with spin–orbit coupling rest on a further run, with no atom moved and the spins started along c. All the others leave it out. A small change in an actinide's spin doesn't show that the coupling matters little.", "The polarisation is averaged over about 0.1 eV.", "A partly filled 5f shell has several states in r²SCAN, and a calculation can end in one that is up to 0.1 eV per atom above the lowest, with another gap and another ranking of the magnetic orders. An order of the 5f electrons can distort a crystal far more here than it really does: in our tests it strained a cubic one by 3.5%.", "The moments on plutonium are the spins alone, without the orbital moment, which opposes the spin and is usually as large or larger. The real moments on plutonium, and their order, may be quite different, or they may vanish. With five 5f electrons plutonium's real moment is about 1 μB at most, and with six it is zero, so a larger spin here doesn't mean a larger real moment.", "r²SCAN puts the filled 5f levels of plutonium too high and the empty ones too low, which can close a gap, and then makes its magnetic order and spin polarisation unreliable.", "r²SCAN can give a metal moments that are too large, or that the real one lacks, and can choose the wrong order."], "caution": "Some of these results are doubtful; see the notes after them.", "structure": {"cell": {"a": 3.912, "b": 3.872, "c": 13.268, "beta": 90.22}, "sites": [["Pu", "2e", 0.2379, 0.25, 0.0955], ["Ge", "2e", 0.2835, 0.25, 0.6067], ["O", "2e", 0.7441, 0.25, 0.9997], ["Se", "2e", 0.2501, 0.25, 0.8028], ["Se", "2e", 0.2722, 0.25, 0.389]], "relaxed_in": "r²SCAN", "starting_structure": "a calculated one from the Alexandria database"}, "values": {"magnetic_order": "ferromagnetic", "kind_of_order_is_decided_in_this_method": false, "net_moment_μB_per_formula_unit": 4.39, "magnetisation_T": 0.51, "site_moments_μB": {"Pu": 4.01, "O": -0.05, "Se1": -0.09}, "spin_polarisation_at_fermi_level_percent": 76, "with_spin_orbit": {"sizes_of_spin_moments_μB": {"Pu": 3.81}, "net_spin_moment_μB_per_formula_unit": 4.18}, "without_it_on_the_same_k_points": {"sizes_of_spin_moments_μB": {"Pu": 4.0}, "net_spin_moment_μB_per_formula_unit": 4.36}, "list_of_orders_from_another_structure_or_filling": [{"order": "spins opposed in 1/4 of the Pu–Pu pairs at 3.74 Å, half at 3.90 Å and 3/4 at 10.94 Å", "energy_meV_per_magnetic_atom": -144}, {"order": "spins opposed in half of the Pu–Pu pairs at 3.74 Å, half at 3.90 Å and half at 10.94 Å", "energy_meV_per_magnetic_atom": -132}, {"order": "spins opposed in none of the Pu–Pu pairs at 3.74 Å, none at 3.90 Å and all at 10.94 Å", "energy_meV_per_magnetic_atom": -2.0}, {"order": "parallel spins", "energy_meV_per_magnetic_atom": 0}, {"order": "spins opposed in all of the Pu–Pu pairs at 3.74 Å, none at 3.90 Å and all at 10.94 Å", "energy_meV_per_magnetic_atom": 102}]}, "ground_state": {"method": "r²SCAN", "program": "dft", "energy_above_hull_meV_per_atom": 24}, "notes_on_the_results": {"notes": ["By their coarse meshes of k-points, the list's energies can be several meV off.", "The crystal's relaxation began in space group P4/nmm with 10 atoms in the primitive cell, and didn't keep that symmetry.", "The magnetic order is undecided, since an order that lay near or below parallel spins in rougher runs has no final run on this structure. The values are for the lowest that has one.", "This is the lowest state found from 11 collinear starts. The list's distances and energies, per Pu, are from rougher runs with fewer k-points, on the structure to which parallel spins first relaxed. With the two compared states relaxed and with the full k-points, the best other state (spins opposed in half of the pairs at 3.74 Å, half at 3.90 Å and half at 10.94 Å) lies 15.9 meV per Pu higher. The list leaves out further states, from +52 up.", "Parallel spins gain 180 meV per Pu on leaving the crystal's symmetry, under which the electrons share a degenerate level's orbitals equally. That comes from filling some of those orbitals rather than others, together with the distortion, and mostly from the filling if the atoms hardly move.", "Spin–orbit coupling, which the search of orders leaves out, splits an f shell's levels by itself, so the real crystal may gain nothing by distorting.", "Another order, which lay 2.0 meV per Pu below parallel spins in the rougher runs, has no final run on this state's structure. So their lead may be smaller.", "The list is from before parallel spins gained 180 meV per Pu, so its differences hold much of that gain, and aren't couplings of the spins."]}}